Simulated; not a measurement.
{"formula": "LiInTe2", "space_group": "I-42d", "property": "the gap, split-off energies, and Rashba and valley splittings of an insulator", "method": {"name": "a study of the band edges with spin–orbit coupling, starting from the crystal as relaxed in r²SCAN+rVV10", "program": "dft", "settings": {"functional": "r2SCAN"}, "run_in": "r²SCAN with spin–orbit coupling", "as_run": ["The DFT code calculated the crystal again in r²SCAN with spin–orbit coupling, self-consistently and with no atom moved."], "in_general": "The DFT code finds the band edges self-consistently with spin–orbit coupling, on the ground state's structure. A Rashba or other linear coefficient is half the slope at which the spins' branches part, from where time reversal joins them. In r²SCAN, split-off energies lie typically 5% under the measurements in Carrier and Wei (arXiv:cond-mat/0403409). One giant Rashba splitting matches Sakano's photoemission (arXiv:1205.3005). The gaps are too narrow. The DFT code gives the levels and spins. Our own scripts take their differences and slopes, and take the crystal field out of a split-off energy by Hopfield's model."}, "notes": ["The DFT code calculated the crystal again in r²SCAN with spin–orbit coupling, self-consistently and with no atom moved."], "structure": {"cell": {"a": 6.441, "c": 12.598}, "sites": [["Li", "4a", 0, 0, 0], ["In", "4b", 0, 0, 0.5], ["Te", "8d", 0.2422, 0.25, 0.125]], "relaxed_in": "r²SCAN+rVV10", "starting_structure": "a calculated one from the Materials Project"}, "values": {"band_gap_with_spin–orbit_coupling_in_r²SCAN_in_eV": 1.71, "split-off_energy_of_the_valence_edge_in_r²SCAN_in_eV": 0.831, "spin_splitting_at_the_valence_edge_in_r²SCAN_in_meV": 0, "linear_coefficient_of_the_valence_edge's_spin_splitting_in_r²SCAN_in_eV_Å": 0.12, "share_of_Rashba's_pattern_in_the_valence_edge's_spins_in_r²SCAN_in_%": 0, "share_of_the_valence_edge's_spins_on_one_axis_in_r²SCAN_in_%": 50, "overall_share_of_the_valence_edge's_spins_on_one_axis_in_r²SCAN_in_%": 50, "split-off_energy_of_the_conduction_edge_in_r²SCAN_in_eV": null, "spin_splitting_at_the_conduction_edge_in_r²SCAN_in_meV": 0, "linear_coefficient_of_the_conduction_edge's_spin_splitting_in_r²SCAN_in_eV_Å": 0.06, "share_of_Rashba's_pattern_in_the_conduction_edge's_spins_in_r²SCAN_in_%": 0, "share_of_the_conduction_edge's_spins_on_one_axis_in_r²SCAN_in_%": 50, "overall_share_of_the_conduction_edge's_spins_on_one_axis_in_r²SCAN_in_%": 50, "valley_splitting_of_the_valence_edge_in_r²SCAN_in_meV": 0}, "notes_on_the_results": {"notes": ["Band gap with the coupling: 1.71 eV, direct, at Γ, against 1.97 eV without it.", "Without the coupling, the valence edge at Γ has three levels within 87 meV. With it, the second pair of levels there lies 59 meV lower than the first, and the third 864 meV lower. That fits one threefold level which the crystal field has split, with a split-off energy of 831 meV, though the levels' orbitals weren't examined.", "Without the coupling, the conduction edge isn't a threefold level that lies clear of the other bands, so it gets no split-off energy.", "Spins at the valence edge: the band's two branches lie within 1 meV of each other. Near Γ they part by 2αk, with a linear coefficient α of 0.12 eV Å across [0 0 1] and next to nothing along it. The spins turn the opposite way to k as k goes round the point, in Dresselhaus's pattern. Their component along any one axis makes up at most 50% of their squared length, with each direction of k weighted by its splitting squared. Rashba's pattern makes up 0% of the spins' squared length, with the same weights.", "Spins at the conduction edge: the band's two branches lie within 1 meV of each other. Near Γ they part by 2αk, with a linear coefficient α of 0.06 eV Å across [0 0 1] and next to nothing along it. The spins turn the opposite way to k as k goes round the point, in Dresselhaus's pattern. Their component along any one axis makes up at most 50% of their squared length, with each direction of k weighted by its splitting squared. Rashba's pattern makes up 0% of the spins' squared length, with the same weights."]}, "run_times": {"this_calculation": ["r²SCAN single point, 2 runs (8 atoms): 10 s (32 k-points) and 13 s (147 k-points) on 4 vCPUs (Intel Xeon).", "r²SCAN single point with band energies, 2 runs (8 atoms, 32 k-points): 7 s (bands at 3 k-points) and 23 s (bands at 39 k-points) on 4 vCPUs (Intel Xeon).", "r²SCAN+SOC single point with band energies (8 atoms, 32 k-points, with a search for the band edges over many further k-points): 27 s on 16 vCPUs (AMD EPYC).", "Together these used 11 vCPU-minutes."]}}